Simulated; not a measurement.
{"formula": "InCrS3", "space_group": "P2_1/m", "property": "effective masses", "method": {"name": "r²SCAN+rVV10 without spin–orbit coupling or phonons, as the bare bands' conductivity masses, averaged over each edge's carriers at 300 K", "program": "The DFT code and BoltzTraP2 26.3.1", "known_error": "We have no test on magnets, whose masses depend strongly on the functional."}, "notes": ["The layers lie in the ab plane.", "A carrier's mass is the harmonic mean over directions.", "The distance to the next band is the least at one k-point, among the states within 0.1 eV of the edge.", "Spin–orbit coupling on its heavy atoms can change the masses markedly.", "The moments are held in their order, which a real crystal may have lost at 300 K. Another order, even of nearly the same energy, can halve or double a heavy mass.", "The remaining notes are on the crystal's structure and ground state.", "Without a U, the gap in r²SCAN+rVV10 of a compound with moments on an open d shell can be several times too narrow.", "r²SCAN+rVV10 can choose the wrong magnetic order, or give one to a crystal that really has none."], "caution": "The crystal's structure or ground state is in some doubt; see the notes after the results.", "structure": {"cell": {"a": 6.442, "b": 3.627, "c": 8.591, "beta": 90.7}, "sites": [["In", "2e", 0.0959, 0.25, 0.2317], ["Cr", "2e", 0.4165, 0.25, 0.8382], ["S", "2e", 0.1208, 0.25, 0.6659], ["S", "2e", 0.4585, 0.25, 0.3177], ["S", "2e", 0.7327, 0.25, -0.0015]], "relaxed_in": "r²SCAN+rVV10", "starting_structure": "a calculated one from the Alexandria database"}, "values": {"electron_mass_mₑ": 1.0, "electron_masses_by_direction_mₑ": {"along b": 0.67, "along [10−1]": 0.71, "at 17° from [101]": 23}, "electron_mass_within_layers_mₑ": 0.99, "electron_density_of_states_mass_mₑ": 2.6, "effective_density_of_conduction_states_at_300_K_per_cm3": 1e+20, "distance_to_the_next_conduction_band_of_its_spin_eV": 0.25, "hole_mass_mₑ": 0.95, "hole_masses_by_direction_mₑ": {"along c": 0.44, "along b": 1.8, "normal to the bc plane": 3.0}, "hole_mass_within_layers_mₑ": 2.3, "hole_density_of_states_mass_mₑ": 1.5, "effective_density_of_valence_states_at_300_K_per_cm3": 4.4e+19, "distance_to_the_next_valence_band_of_its_spin_eV": 0.33}, "ground_state": {"method": "r²SCAN+rVV10", "program": "dft", "energy_above_hull_meV_per_atom": 71, "magnetic_order": "antiferromagnetic"}, "notes_on_the_results": {"notes": ["The magnetic cell is twice as large as the crystal's primitive cell. That folds the bands, so the next band can be the same one, brought from another wavevector.", "The remaining notes are on the crystal's structure and ground state.", "The crystal's relaxation moved far from the starting structure."]}, "run_times": {"this_property": ["r²SCAN+rVV10 single point with band energies, 7 runs (20 atoms, 90 k-points, spin-polarised): from 14 s (bands at 1 k-point) to 67 s (bands at 320 k-points) on 16 vCPUs (AMD EPYC), summing to 4.8 min.", "BoltzTraP2, band interpolation and Boltzmann transport (20 atoms, 14 bands, 639 irreducible k-points): 25 s on 4 vCPUs (AMD EPYC).", "Together these used 79 vCPU-minutes."]}}